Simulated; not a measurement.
{"formula": "TaClF8", "space_group": "Pcca", "property": "relaxed structure and formation energy", "method": {"name": "r²SCAN+rVV10", "program": "dft", "known_error": "On crystals of molecules or chains in our tests, it missed measured formation enthalpies by 0.07 eV per atom and volumes by 3% on average; but in 131 F-rich crystals, r²SCAN+rVV10, mostly without a U, made every volume smaller than the measured one, by 6% on average. Its competing phases and elements may have used any of our builds. Put on one zero, their energies agreed within 0.13 meV per atom in nine of ten, but about one magnetic run in fifty ended in another state."}, "notes": ["The values with spin–orbit coupling rest on a further run, with no atom moved. All the others leave it out.", "The hull is built from a list of measured and predicted phases of these elements, in the same method. Most of those were relaxed by a learned potential and then loosely by DFT, which in a few left the potential's cell as it was.", "In our tests the cohesive energies of 22 transition metals missed by 0.4 eV per atom on average, and a compound carries its elements' errors in proportion.", "The cohesive energy is relative to free atoms, and not to free molecules.", "A label such as F1 counts that element's sites, in the structure's order.", "The formation energy is relative to bcc Ta, Cl₂ molecules and F₂ molecules.", "Our list of phases has no other structure of this formula, so none was compared.", "In a crystal of molecules, the gap in r²SCAN+rVV10 was typically 35 to 45% narrower than by G₀W₀ in our tests."], "caution": "Some of these results are doubtful; see the notes after them.", "structure": {"cell": {"a": 9.674, "b": 5.757, "c": 10.347}, "sites": [["Ta", "4c", 0, 0.3976, 0.25], ["Cl", "4d", 0.25, 0, 0.0326], ["F", "8f", 0.1016, 0.3718, 0.4051], ["F", "8f", 0.1204, 0.3791, 0.6847], ["F", "8f", 0.116, 0.144, 0.1804], ["F", "8f", 0.1475, 0.1118, 0.9283]], "relaxed_in": "r²SCAN+rVV10", "before_relaxation": {"source": "a measured one from the Crystallography Open Database", "space_group": "Pcca", "cell": {"a": 10.049, "b": 5.775, "c": 10.67}, "sites": [["Ta", "4c", 0, 0.3952, 0.25], ["Cl", "4d", 0.25, 0, 0.0373], ["F", "8f", 0.1028, 0.3697, 0.3961], ["F", "8f", 0.1074, 0.3845, 0.6815], ["F", "8f", 0.1096, 0.156, 0.1773], ["F", "8f", 0.1525, 0.1095, 0.9427]]}}, "values": {"formation_energy_eV_per_atom": -2.395, "energy_above_hull_meV_per_atom": 0, "cohesive_energy_eV_per_atom": 4.07, "band_gap_eV": 4.0, "gap_is_direct": true, "least_direct_gap_eV": 4.0, "density_g_per_cm3": 4.25, "volume_Å3_per_atom": 14.41, "magnetic_order": "none", "formation_energy_with_spin_orbit_eV_per_atom": -2.393, "band_gap_with_spin_orbit_eV": 4.0, "least_direct_gap_with_spin_orbit_eV": 4.0, "dimensions_of_bonding": 0, "is_polar": false, "nearest_neighbours_Å": {"Cl–F": 1.6, "Ta–F": 1.86}, "neighbours": {"Ta": "6 F (2 at 1.86, 2 at 1.89 and 2 at 1.98 Å) [TaF₆ octahedron, angles 85 to 94°]", "Cl": "4 F (2 at 1.60 and 2 at 2.17 Å, the nearest two 95° apart)", "F1": "1 Ta at 1.89 Å", "F2": "1 Ta at 1.86 Å", "F3": "1 Ta at 1.98 Å and 1 Cl at 2.17 Å (Ta–F–Cl 151°)", "F4": "1 Cl at 1.60 Å"}, "lowest_mixture_of_other_formulas": [{"formula": "TaF5", "space_group": "C2/m", "share_of_atoms": 0.6, "formation_energy_eV_per_atom": -3.488, "structure_is_from": "the Materials Project"}, {"formula": "ClF3", "space_group": "Pnma", "share_of_atoms": 0.4, "formation_energy_eV_per_atom": -0.734, "structure_is_from": "the Materials Project"}], "energy_above_that_mixture_meV_per_atom": -9}, "measured": ["Measured at an unlisted temperature: a = 10.049 Å, b = 5.775 Å and c = 10.670 Å (Zhurnal Neorganicheskoi Khimii 36, 2266, 1991; COD 1536703). The relaxed volume is 6.9% smaller. In the measured cell, the relaxed fractional coordinates put every atom within 0.17 Å of its measured place. One Cl atom's 2 nearest F in the measured crystal lie at a mean of 1.54 Å, and in the relaxed one the same atoms lie at a mean of 1.60 Å. Either the calculation or the measurement may be at fault, since published coordinates are often much less sure than the cell.", "Measured: volume 15.48 Å³/atom (diffraction)."], "notes_on_the_results": {"notes": ["DFT reaches this structure both by itself and after a learned potential has taken the relaxation's first steps. Its relaxation looked for no distortion of lower symmetry, except any that an order of spins or orbitals brings. A separate calculation of its harmonic phonons, in the same method, gave an imaginary mode. That may mean that the crystal would distort at 0 K. These values are for the structure as given.", "Its volume ends 7% smaller than in the measured structure from which it began. The calculation leaves out thermal and zero-point expansion.", "Through its 6 F, Ta shares corners with 2 Cl. Through its 4 F, Cl shares corners with 2 Ta.", "The strongest bonds, judged by their lengths, form separate TaF₆ and ClF₂ groups, and the shortest contact between those is Cl–F at 2.17 Å.", "The relaxed crystal is itself among the listed phases, one from the Materials Project, and the Materials Project or the COD lists a sample in its space group.", "No moments survive from a start with parallel spins.", "The band gap is direct, at the zone-boundary point k = (0, 0.5, 0). Here k is in the reciprocal axes of the conventional cell."]}, "run_times": {"relaxation_and_ground_state": ["The learned potential PET-MAD, first guess at the structure, which DFT may not use (40 atoms): 18 s on 4 vCPUs (AMD EPYC).", "r²SCAN+rVV10 single point, 2 runs (40 atoms, 16 k-points, spin-polarised): 12 to 14 s each on 16 vCPUs (AMD EPYC).", "r²SCAN+rVV10 single point (40 atoms, 12 k-points): 11 s on 4 vCPUs (AMD EPYC).", "r²SCAN+rVV10 relaxation, 3 runs (40 atoms): from 12 s (12 k-points, 8 steps) to 15 s (72 k-points, 2 steps) on 16 vCPUs (AMD EPYC), summing to 41 s.", "r²SCAN+rVV10 single point with band energies, 2 runs (40 atoms, 16 k-points): 9 s (bands at 13 k-points) and 17 s (bands at 54 k-points) on 16 vCPUs (AMD EPYC).", "r²SCAN+rVV10+SOC single point with band energies (40 atoms, 12 k-points, bands at 10 k-points): 16 s on 16 vCPUs (AMD EPYC).", "Together these used 31 vCPU-minutes."]}}